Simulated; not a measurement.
{"formula": "Ba(PF6)2", "space_group": "P-4m2", "property": "second-order optical susceptibility", "method": {"name": "r²SCAN perturbation theory to third order, for the electrons at low frequency with the ions held, on the structure from r²SCAN+rVV10", "program": "The DFT code, with our own scripts for the figures over directions", "known_error": "In our tests on 17 crystals with gaps over 1.5 eV in r²SCAN, a main entry was typically 15% from the one measured with infrared light and at worst 3 times it, in NaNO₂, and small entries were far rougher."}, "notes": ["The response has local fields but no excitons, and keeps r²SCAN's own gap, which is about 8.7 eV on its k-mesh, though a mesh can miss the band edges.", "d is half of χ⁽²⁾, in Voigt's notation with x, y and z along a, b and c. Symmetry, and Kleinman's at low frequency, gives the entries that aren't listed, and all change sign in the inverted crystal.", "A powder's d is Kurtz and Perry's root mean square over orientations, which ignores phase matching. The largest d is a size, without its sign.", "Miller's ratio is the powder's d over the cube of the mean linear susceptibility.", "The remaining notes are on the crystal's structure and ground state.", "The gap of a halide in r²SCAN+rVV10 is typically 25 to 35% too narrow, by our tests."], "caution": "The crystal's structure or ground state is in some doubt; see the notes after the results.", "values": {"powder_d_pm_per_V": 0.32, "largest_d_with_pump_and_harmonic_polarised_alike_pm_per_V": 0.44, "light_polarised_for_that_d": "at θ = 55° from z and φ = 0° from x", "d_pm_per_V": {"d31": -0.38}, "refractive_indices_for_light_polarised": {"across c": 1.356, "along c": 1.351}, "miller_ratio_pm_per_V": 0.557}, "structure": {"cell": {"a": 5.858, "c": 6.434}, "sites": [["Ba", "1a", 0, 0, 0], ["P", "2g", 0, 0.5, 0.2886], ["F", "2g", 0, 0.5, 0.0287], ["F", "2g", 0, 0.5, 0.5317], ["F", "8l", 0.1943, 0.3035, 0.278]], "relaxed_in": "r²SCAN+rVV10", "starting_structure": "a calculated one, made by putting other elements into a structure from the Materials Project or the Crystallography Open Database and relaxing it with the learned potential PET-OMat"}, "ground_state": {"method": "r²SCAN+rVV10", "program": "dft", "energy_above_hull_meV_per_atom": 17, "magnetic_order": "none"}, "notes_on_the_results": {"notes": ["The remaining notes are on the crystal's structure and ground state.", "The crystal's relaxation moved far from the starting structure.", "The crystal lies 17 meV per atom above another structure of this formula, one built by analogy with a form of BaSb₂F₁₂, in space group P1."]}, "run_times": {"this_property": ["r²SCAN DFPT Raman tensors and χ⁽²⁾ with their ground state (15 atoms, 3×3×3 k-mesh, further k-points of its own for the field's response): 16 s on 16 vCPUs (AMD EPYC)."]}}